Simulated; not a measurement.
{"formula": "CaF2", "space_group": "Fm-3m", "property": "Bader charges", "method": {"name": "r²SCAN, with Bader's analysis of the density", "program": "our DFT code", "known_error": "In our tests on over 100 crystals, our DFT code's and VASP's mean charges of an element differed by 0.01 e in the median, and by about 0.3 e at most, in perchlorates, where our DFT code's match a calculation with all the electrons."}, "notes": ["A Bader charge is not an oxidation state: in a salt it's usually smaller, and in an alloy it also counts how the atoms share the space.", "Our own script averages the atoms' charges, and gives any maximum of the density on a bond between two like atoms of a non-metal or metalloid to those atoms.", "The remaining notes are on the crystal's structure and ground state.", "The gap of a halide in r²SCAN is typically 25 to 35% too narrow, by our tests."], "caution": "The crystal's structure or ground state is in some doubt; see the notes after the results.", "structure": {"cell": {"a": 5.439}, "sites": [["Ca", "4a", 0, 0, 0], ["F", "8c", 0.25, 0.25, 0.25]], "relaxed_in": "r²SCAN", "starting_structure": "a measured one from the Crystallography Open Database"}, "values": {"mean_charges_e": {"Ca": 1.69, "F": -0.85}, "mean_basin_volumes_Å3": {"Ca": 11.3, "F": 14.5}}, "ground_state": {"method": "r²SCAN", "program": "our DFT code", "energy_above_hull_meV_per_atom": 0, "magnetic_order": "none"}, "notes_on_the_results": {"notes": ["The remaining notes are on the crystal's structure and ground state.", "Only estimates put some other structures of this formula higher, so one may still be lower. They rest partly on a stored DFT result in our DFT code's r²SCAN+rVV10, shifted by a fit to the scale of our DFT code's r²SCAN, and partly on a structure that a learned potential relaxed, and DFT didn't."]}, "run_times": {"this_property": ["Our DFT code, r²SCAN single point with Bader charges (3 atoms, 1,024 k-points): 2 s on 4 vCPUs (AMD EPYC)."]}}